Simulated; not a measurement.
{"formula": "Sr5Ta4O15", "space_group": "P-3m1", "property": "Seebeck coefficient against doping and temperature", "of": {"carriers": "holes"}, "method": {"name": "Boltzmann equation at a constant relaxation time, on r²SCAN's bands with spin–orbit coupling", "program": "The DFT code and BoltzTraP2 26.3.1", "known_error": "In our only tests with gaps over 1 eV in r²SCAN, on three oxides and TiCoSb, whose gaps reach 2.2 eV, it fell short of all 14 measured coefficients, typically by a third. Our checks add no k-points between the lines that a note describes, so a value can occasionally be off by several times what they show, above all where many bands cross near an edge, as in a supercell."}, "notes": ["Each mass is that of one parabolic band with as many holes and the same conductivity or Seebeck coefficient.", "The values without an axis are for grains of all orientations side by side.", "While one sign of carrier conducts, the coefficient depends on how the relaxation time changes with energy, and not on its length. The second set of values has scattering in proportion to the density of states, which in doped crystals missed measurements by more, nearly always falling short, and sometimes had the wrong sign.", "Doping only moves the Fermi level in the static crystal's bands, which is crude at 10²¹ per cm³. Phonon drag and polarons are left out, and whether the crystal can be so doped or so heated isn't calculated.", "The remaining notes are on the crystal's structure and ground state.", "In a wide-gap oxide of Ti, V, Nb, Ta, Mo or W, the gap in r²SCAN is typically 0 to 15% below the measured edge of absorption, by our tests.", "With spin–orbit coupling a gap in r²SCAN is usually too narrow, so it needn't be nearer the real one than the gap without."], "caution": "Some of these results are doubtful; see the notes after them.", "values": {"net_doping_per_cm3": [1e+18, 1e+19, 1e+20, 1e+21], "seebeck_coefficient_microvolt_per_K": {"300 K": [576, 379, 190, 66], "600 K": [686, 488, 295, 143], "900 K": [766, 568, 372, 198]}, "seebeck_coefficient_with_scattering_by_density_of_states_microvolt_per_K": {"300 K": [524, 327, 144, 5], "600 K": [615, 417, 223, 52], "900 K": [678, 480, 283, 102]}, "seebeck_coefficient_by_axis_microvolt_per_K": {"a": {"300 K": [579, 382, 191, 57], "600 K": [681, 483, 289, 136], "900 K": [760, 562, 367, 194]}, "c": {"300 K": [528, 332, 170, 155], "600 K": [763, 566, 379, 204], "900 K": [823, 625, 428, null]}}, "conductivity_over_relaxation_time_1e18_per_ohm_m_s": {"300 K": [0.012, 0.12, 1.1, 7.1], "600 K": [0.0086, 0.085, 0.82, 6.3], "900 K": [0.0064, 0.064, 0.63, 5.4]}, "conductivity_over_relaxation_time_by_axis_1e18_per_ohm_m_s": {"a": {"300 K": [0.017, 0.17, 1.6, 9.7], "600 K": [0.012, 0.12, 1.2, 8.6], "900 K": [0.0088, 0.087, 0.85, 7.2]}, "c": {"300 K": [0.0019, 0.018, 0.13, 1.9], "600 K": [0.0016, 0.016, 0.16, 1.9], "900 K": [0.0017, 0.017, 0.17, null]}}, "fermi_level_below_the_valence_band_top_eV": {"300 K": [-0.11, -0.05, 0.02, 0.14], "600 K": [-0.29, -0.17, -0.05, 0.11], "900 K": [-0.5, -0.32, -0.14, 0.06]}, "conductivity_mass_in_electron_masses": {"300 K": [2.3, 2.3, 2.5, 4.0], "600 K": [3.3, 3.3, 3.4, 4.4], "900 K": [4.4, 4.4, 4.5, 5.2]}, "seebeck_mass_in_electron_masses": {"300 K": [1.9, 1.9, 1.9, 2.2], "600 K": [2.2, 2.2, 2.3, 2.9], "900 K": [2.7, 2.8, 2.8, 3.1]}, "highest_power_factor_over_relaxation_time_1e10_W_per_m_K2_s": {"300 K": 4.1, "600 K": 13, "900 K": 21}, "doping_at_that_power_factor_per_cm3": {"300 K": 1e+20, "600 K": 1e+21, "900 K": 1e+21}, "seebeck_coefficient_at_that_power_factor_microvolt_per_K": {"300 K": 164, "600 K": 143, "900 K": 198}, "gap_of_these_bands_eV": 3.45}, "structure": {"cell": {"a": 5.661, "c": 11.538}, "sites": [["Sr", "1a", 0, 0, 0], ["Sr", "2d", "1/3", "2/3", 0.2219], ["Sr", "2d", "1/3", "2/3", 0.5598], ["Ta", "2c", 0, 0, 0.3179], ["Ta", "2d", "1/3", "2/3", 0.8952], ["O", "3e", 0.5, 0, 0], ["O", "6i", 0.1651, 0.8349, 0.8074], ["O", "6i", 0.1687, 0.8313, 0.3908]], "relaxed_in": "r²SCAN", "starting_structure": "a calculated one from the Materials Project"}, "ground_state": {"method": "r²SCAN", "program": "dft", "energy_above_hull_meV_per_atom": 14, "magnetic_order": "none"}, "notes_on_the_results": {"notes": ["The bands have a gap of 3.45 eV, against a gap of 3.56 eV without spin–orbit coupling.", "Within 0.3 eV of their top, the valence bands have maxima at A (one valley), at Γ (one valley, shared by 2 bands, 0.20 eV lower) and at Γ (one valley, 0.23 eV lower). Valleys with a barrier of under 15 meV between them count as one. Where two bands cross, the interpolation can make the crossing look like a valley.", "The sums count the calculated bands' states within 1.2 eV of the band edges, with BoltzTraP2's limit on the Fermi function's argument (fd._FD_XMAX) set to 60. For the second set, our script finds the mean squared velocity at each energy in bins of 0.005 meV, on up to eight randomly shifted k-meshes.", "BoltzTraP2 interpolated the bands from 116 k-points that symmetry leaves distinct, and misses further points near the edges by about 2 meV. The crystal's lattice planes lie up to 11.5 Å apart, so each k-point near a band edge was put on a line of 16 across the zone, at right angles to those planes. As a check, the sums were repeated with lines of half as many, and with a Fourier series that is smoother from one line to the next, each time with other random shifts. That changes the given tables of Seebeck coefficients and conductivities by 5% or less, with a coefficient's size taken as at least 86 μV/K and at most 500. Any that it changes by over 5%, or doesn't give, is null, as is an axis's coefficient wherever its conductivity is. So is any mass or power factor that rests on one, or itself changes by over 10%, or whose best doping isn't settled.", "The highest power factor is sought among the dopings of 10¹⁷ to 10²¹ per cm³ that give the coefficient the carriers' own sign, and leave the Fermi level within 0.5 eV of the gap. At 600 and 900 K it is still rising at one of those limits.", "The remaining notes are on the crystal's structure and ground state.", "The crystal lies 14 meV per atom above another structure of this formula, one from the Materials Project in space group P-3c1."]}, "run_times": {"this_property": ["r²SCAN+SOC single point with band energies, 2 runs (24 atoms, 36 k-points): 21 s (bands at 28 k-points) and 34 s (bands at 34 k-points) on 16 vCPUs (AMD EPYC).", "r²SCAN+SOC single point with band energies (24 atoms, 36 k-points, bands at 84 k-points): 67 s on 16 vCPUs (Intel Xeon).", "BoltzTraP2, band interpolation and Boltzmann transport, 3 runs (24 atoms, 16 bands): from 10 s (60 irreducible k-points) to 14 s (116 irreducible k-points) on 4 vCPUs (AMD EPYC), summing to 37 s.", "BoltzTraP2, band interpolation and search for valleys (24 atoms, 16 bands, 38 irreducible k-points): 2 s on 4 vCPUs (AMD EPYC).", "Together these used 35 vCPU-minutes."]}}